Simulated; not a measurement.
{"formula": "Zr2Zn3In", "space_group": "Fmmm", "property": "plasma frequency and Fermi velocity", "method": {"name": "r²SCAN", "program": "The DFT code and BoltzTraP2 26.3.1", "known_error": "In our tests on 28 metals, its plasma frequencies missed the measured ones by 13% in the median and were mostly too high, most of all in the magnets Fe and FeSn, at 1.7 and 2.6 times the measured."}, "notes": ["BoltzTraP2 interpolated the bands from 422 irreducible k-points. The sums over the Fermi surface are at 300 K, without spin–orbit coupling. The plasma frequency is Drude's, unscreened. All electrons are taken to have one mean free path λ, which isn't calculated. Correlations that make electrons heavier are left out."], "structure": {"cell": {"a": 6.497, "b": 8.834, "c": 15.29}, "sites": [["Zr", "8f", 0.25, 0.25, 0.25], ["Zr", "8g", 0.2441, 0, 0], ["Zn", "8i", 0, 0, 0.1619], ["Zn", "16m", 0, 0.2428, 0.0806], ["In", "8i", 0, 0, 0.3342]], "relaxed_in": "r²SCAN", "starting_structure": "a calculated one from the Alexandria database"}, "values": {"plasma_frequency_eV": 3.17, "rms_fermi_velocity_1e5_m_per_s": 4.0, "resistivity_times_mean_free_path_1e-16_ohm_m2": 20.4, "lowest_plasma_frequency_eV": 2.96, "highest_plasma_frequency_eV": 3.42, "resistivity_times_mean_free_path_along_best_axis_1e-16_ohm_m2": 19.2, "resistivity_times_mean_free_path_along_worst_axis_1e-16_ohm_m2": 22.3}, "ground_state": {"method": "r²SCAN", "program": "dft", "energy_above_hull_meV_per_atom": 27, "magnetic_order": "none"}, "notes_on_the_results": {"notes": ["The plasma frequency is 3.42 eV along a, 3.13 along c and 2.96 along b, with a root mean square of 3.17. On their own k-mesh, these sums have 0.44 states per eV and atom at the Fermi level.", "The resistivity times λ is 19.2 × 10⁻¹⁶ Ω m² along a, 20.1 along c and 22.3 along b, with a harmonic mean of 20.4."]}, "run_times": {"this_property": ["r²SCAN single point with band energies, 5 runs (12 atoms, 245 k-points): from 11 s (bands at 70 k-points) to 46 s (bands at 320 k-points) on 16 vCPUs (AMD EPYC), summing to 2.1 min.", "BoltzTraP2, band interpolation and Boltzmann transport, 3 runs (12 atoms, 7 bands): from 2 s (70 irreducible k-points) to 4 s (422 irreducible k-points) on 4 vCPUs (AMD EPYC), summing to 8 s.", "Together these used 34 vCPU-minutes."]}}